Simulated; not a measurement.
{"formula": "MnCo", "space_group": "Imma", "property": "magnetic ground state among collinear orders", "method": {"name": "r²SCAN", "program": "dft", "known_error": "On metals of V to Ni other than oxides and halides in our tests, it told rightly whether a magnet has a net moment or is an antiferromagnet in 82 of 96, made strong magnets' net moments 14% too large on average, and gave moments to 13 of 22 that have no magnetic order. Its competing phases and elements may have used any of our builds. Put on one zero, their energies agreed within 0.13 meV per atom in nine of ten, but about one magnetic run in fifty ended in another state."}, "notes": ["The moments are spins alone, and a site's is that within a sphere whose radius is about 0.4 of its atom's shortest bond.", "Moments that are too large can reverse the polarisation's sign, as they do in iron.", "r²SCAN puts the magnetic metals Cr, Fe and Co too low in energy beside many of their compounds, so one that has been made can seem unstable, most of all where that element is among its competing phases.", "In our tests r²SCAN made most magnetic metals' net moments too large, a few by over half. A weak moment can be several times too large, and even a large one may not be real.", "r²SCAN's large moments on Mn made several metals' volumes over 5% too large in our tests."], "caution": "Some of these results are doubtful; see the notes after them.", "structure": {"cell": {"a": 2.883, "b": 4.098, "c": 8.394}, "sites": [["Mn", "4e", 0, 0.25, 0.1117], ["Co", "4e", 0, 0.25, 0.6374]], "relaxed_in": "r²SCAN", "starting_structure": "a calculated one from the Alexandria database"}, "values": {"magnetic_order": "ferromagnetic", "kind_of_order_is_decided_in_this_method": true, "net_moment_μB_per_formula_unit": 5.26, "magnetisation_T": 2.47, "site_moments_μB": {"Mn": 3.51, "Co": 1.85}, "spin_polarisation_at_fermi_level_percent": -34, "list_of_orders": [{"order": "parallel spins", "energy_meV_per_magnetic_atom": 0}, {"order": "spins opposed in all of the Co–Co pairs at 2.38 Å, none of the Co–Mn pairs at 2.51 Å, none at 2.54 Å and all of the Mn–Mn pairs at 2.73 Å", "energy_meV_per_magnetic_atom": 51}, {"order": "spins opposed in none of the Co–Co pairs at 2.38 Å, half of the Co–Mn pairs at 2.51 Å, none at 2.54 Å and all of the Mn–Mn pairs at 2.73 Å", "energy_meV_per_magnetic_atom": 104}]}, "ground_state": {"method": "r²SCAN", "program": "dft", "energy_above_hull_meV_per_atom": 90}, "notes_on_the_results": {"notes": ["By their coarse meshes of k-points, the list's energies can be several meV off.", "The polarisation is averaged over about 0.1 eV, and is negative since it favours the minority spin.", "The crystal's relaxation began in space group C2/m with 4 atoms in the primitive cell, and ended within 0.03 Å of the higher symmetry of space group Imma.", "Another structure of this formula, one from the Materials Project in space group Pm-3m, lies 20 meV per atom below the crystal.", "This is the lowest state found from 24 collinear starts. The list's distances and energies, per Mn or Co atom, are from rougher runs with fewer k-points, on the structure relaxed from parallel spins. With the two compared states relaxed and with the full k-points, the best other state lies 13.9 meV per Mn or Co atom higher. The list leaves out further states, from +128 up.", "The best other state, which lay at +51 meV per Mn or Co atom in the rougher runs, has relaxed into a structure that differs from the ground state's by a strain of up to 4.9% and shifts of up to 0.07 Å. A start with parallel spins that is relaxed from there reaches no clearly lower form."]}}